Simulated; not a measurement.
{"formula": "La4Ag2In5", "space_group": "P2/m", "property": "magnetic ground state among collinear orders", "method": {"name": "r²SCAN", "program": "dft", "known_error": "On metals with no moment on V to Ni or in an f shell in our tests, it told rightly whether a magnet has a net moment or is an antiferromagnet in 4 of 7, gave moments to 7 of 18 that have no magnetic order, and made weak magnets' moments several times too large. Its competing phases and elements may have used any of our builds. Put on one zero, their energies agreed within 0.13 meV per atom in nine of ten, but about one magnetic run in fifty ended in another state."}, "notes": ["The moments are spins alone, and a site's is that within a sphere whose radius is about 0.4 of its atom's shortest bond.", "A label such as La1 counts that element's sites, in the structure's order.", "The polarisation is averaged over about 0.1 eV."], "caution": "Some of these results are doubtful; see the notes after them.", "structure": {"cell": {"a": 8.039, "b": 3.688, "c": 10.42, "beta": 94.38}, "sites": [["La", "2m", 0.2314, 0, 0.5546], ["La", "2m", 0.335, 0, 0.1201], ["Ag", "2n", 0.4414, 0.5, 0.3669], ["In", "1b", 0, 0.5, 0], ["In", "2n", 0.0606, 0.5, 0.2952], ["In", "2n", 0.3025, 0.5, 0.8352]], "relaxed_in": "r²SCAN", "starting_structure": "a calculated one from the Alexandria database"}, "values": {"magnetic_order": "ferromagnetic", "kind_of_order_is_decided_in_this_method": false, "net_moment_μB_per_formula_unit": 0.62, "magnetisation_T": 0.024, "site_moments_μB": {"La1": 0.06, "La2": 0.07}, "spin_polarisation_at_fermi_level_percent": 9, "list_of_orders": [{"order": "parallel spins", "energy_meV_per_magnetic_atom": 0}, {"order": "no moments", "energy_meV_per_magnetic_atom": 2.7}]}, "ground_state": {"method": "r²SCAN", "program": "dft", "energy_above_hull_meV_per_atom": 114}, "notes_on_the_results": {"notes": ["By their coarse meshes of k-points, the list's energies can be several meV off.", "The magnetic order is undecided, since the lowest states are too close to rank with confidence. One of them has no moments, and the values are for another. DFT often gives a metal weak moments that the real one lacks, so this one's may not be real.", "No state is clearly lower than this one, of those found from seven collinear starts. The list's distances and energies, per La, are from rougher runs with fewer k-points, on the structure relaxed from parallel spins. With the full k-points, and relaxed only where that promised a gain, the best other state lies 1.2 meV per La higher. One rougher run, whose opposed spins are slight within the atomic spheres, ended 0.3 meV per La below parallel spins, and isn't counted among the other states."]}}